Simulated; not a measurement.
{"formula": "W5B21", "space_group": "P6_3/m", "property": "relaxed structure and ground state", "method": {"name": "LDA", "program": "dft", "in_general": "The crystal is relaxed with density functional theory in a plane-wave PAW code, using LDA, the local density approximation, with spin. DFT starts from a learned potential's guess (PET-MAD or PET-OMat) where that lies near the starting structure, and from the starting structure too where the guess goes far. A few collinear magnetic orders are tried wherever a moment survives, and the relaxation keeps the starting symmetry unless such an order lowers it. All this is at 0 K, for perfectly ordered crystals, without zero-point energy, spin–orbit coupling, a Hubbard U or long-range dispersion forces.", "caveats": ["Its PAW files were made for PBE, and in tests two programs' LDA formation energies typically differed by 0.01 eV per atom, and by 0.02 in oxides.", "The compound usually called WB₄ is really about WB₄.₂, with triangles of B in place of a third of the W on one site, at random. This is an ordered model of it. Stoichiometric WB₄, made under high pressure, is calculated apart."]}, "structure": {"cell": {"a": 8.896, "c": 6.276}, "sites": [["W", "2a", 0, 0, 0.25], ["W", "2c", "1/3", "2/3", 0.25], ["W", "6h", -0.002, 0.3349, 0.25], ["B", "6h", 0.5478, 0.3361, 0.25], ["B", "12i", 0.1107, 0.2226, 0.0019], ["B", "12i", 0.111, 0.5539, -0.0047], ["B", "12i", 0.2196, 0.444, -0.0036]], "relaxed_in": "LDA", "starting_structure": "a guess, made by ordering the partly filled sites of the structure that Lech et al. measured in 2015", "before_relaxation": {"space_group": "P6_3/m", "cell": {"a": 9.008, "c": 6.336}, "sites": [["W", "2a", 0, 0, 0.25], ["W", "2c", "1/3", "2/3", 0.25], ["W", "6h", 0, 0.3333, 0.25], ["B", "6h", 0.5479, 0.3333, 0.25], ["B", "12i", 0.1106, 0.2211, 0], ["B", "12i", 0.1122, 0.5561, 0], ["B", "12i", 0.2228, 0.4455, 0]]}}, "values": {"volume_Å3_per_atom": 8.27, "density_g_per_cm3": 8.85, "formation_energy_eV_per_atom": -0.253, "band_gap_eV": 0.0, "magnetic_order": "none"}, "notes_on_the_results": {"notes": ["Relaxed W₅B₂₁: space group P6_3/m, 52 atoms in the primitive cell, 8.27 Å³ per atom, 8.85 g/cm³", "Neighbours: W1 and W2 have 12 B at 2.32 to 2.34 Å and 3 W at 2.97 to 2.99 Å. W3 has 14 B at 2.29 to 2.60 Å and 2 W at 2.97 and 2.99 Å. B1 has 6 B (2 at 1.80, 2 at 1.82 and 2 at 1.85 Å) and 2 W at 2.55 and 2.60 Å. B2 has 3 B (1 at 1.71 and 2 at 1.72 Å) and 4 W (1 at 2.32, 2 at 2.33 and 1 at 2.34 Å). B3 and B4 have 4 B at 1.68 to 1.82 Å and 3 W at 2.29 to 2.34 Å.", "Formation energy: −0.253 eV per atom, from bcc W (space group Im-3m) and α-rhombohedral B (space group R-3m).", "Magnetism: no moments. No lower state came from starting with parallel or opposed spins.", "Band gap (LDA): none, so it is a metal. The density of states at the Fermi level, averaged over about 0.1 eV, is 0.12 per eV per atom."]}, "run_times": {"this_calculation": ["The learned potential PET-MAD, first guess at the structure, which DFT may not use (52 atoms): 17 s on 4 vCPUs (Intel Xeon).", "LDA single point (52 atoms, 36 k-points, spin-polarised): 29 s on 4 vCPUs (AMD EPYC).", "LDA single point, 10 runs: from 6 s (52 atoms, 96 k-points, light settings) to 90 s (104 atoms, 48 k-points, spin-polarised, light settings) on 16 vCPUs, summing to 5.8 min.", "LDA relaxation (52 atoms, 150 k-points, 6 steps): 16 s on 16 vCPUs (AMD EPYC).", "LDA single point with band energies (52 atoms, 175 k-points, bands at 96 k-points): 32 s on 16 vCPUs (AMD EPYC).", "Together these used 1.8 vCPU-hours."]}}